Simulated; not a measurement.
{"formula": "GaTeSe2", "space_group": "P1", "property": "relaxed structure and formation energy", "method": {"name": "r²SCAN+rVV10", "program": "dft", "known_error": "On crystals of molecules or chains in our tests, it missed measured formation enthalpies by 0.07 eV per atom and volumes by 3% on average. Its competing phases and elements may have used any of our builds. Put on one zero, their energies agreed within 0.13 meV per atom in nine of ten, but about one magnetic run in fifty ended in another state."}, "notes": ["The values with spin–orbit coupling rest on a further run, with no atom moved. All the others leave it out.", "The hull is built from a list of measured and predicted phases of these elements, in the same method. Most of those were relaxed by a learned potential and then loosely by DFT, which in a few left the potential's cell as it was.", "A label such as Ga1 counts that element's sites, in the structure's order.", "The formation energy is relative to α-Ga, trigonal Te and trigonal Se.", "Our list of phases has no other structure of this formula, so none was compared.", "Without spin–orbit coupling, a narrow gap in r²SCAN+rVV10 of a compound of Sb, Te, Hg or Tl can be too wide as well as too narrow."], "caution": "Some of these results are doubtful; see the notes after them.", "structure": {"cell": {"a": 3.855, "b": 7.701, "c": 8.038, "alpha": 94.08, "beta": 78.79, "gamma": 79.92}, "sites": [["Ga", "1a", 0, 0, 0], ["Ga", "1a", 0.2667, 0.3454, 0.2683], ["Te", "1a", 0.0488, 0.2722, 0.8054], ["Te", "1a", 0.9521, 0.7776, 0.7528], ["Se", "1a", 0.362, 0.4738, 0.9991], ["Se", "1a", 0.41, 0.0185, 0.1947], ["Se", "1a", 0.668, 0.4418, 0.4308], ["Se", "1a", 0.7078, 0.0531, 0.6178]], "relaxed_in": "r²SCAN+rVV10", "before_relaxation": {"source": "a calculated one from the Alexandria database", "space_group": "P1", "cell": {"a": 3.9, "b": 8.293, "c": 8.369, "alpha": 88.54, "beta": 77.44, "gamma": 77.5}, "sites": [["Ga", "1a", 0, 0, 0], ["Ga", "1a", 0.2349, 0.3249, 0.2418], ["Te", "1a", 0.0397, 0.2591, 0.7921], ["Te", "1a", 0.9686, 0.7899, 0.7773], ["Se", "1a", 0.3399, 0.4461, 0.9664], ["Se", "1a", 0.4001, 0.0176, 0.1893], ["Se", "1a", 0.6238, 0.4086, 0.3978], ["Se", "1a", 0.7175, 0.0555, 0.6273]]}}, "values": {"formation_energy_eV_per_atom": -0.342, "energy_above_hull_meV_per_atom": 104, "cohesive_energy_eV_per_atom": 3.08, "band_gap_eV": 0.78, "gap_is_direct": false, "least_direct_gap_eV": 1.0, "density_g_per_cm3": 5.15, "volume_Å3_per_atom": 28.64, "magnetic_order": "none", "formation_energy_with_spin_orbit_eV_per_atom": -0.339, "band_gap_with_spin_orbit_eV": 0.74, "least_direct_gap_with_spin_orbit_eV": 0.92, "dimensions_of_bonding": 1, "is_polar": true, "nearest_neighbours_Å": {"Ga–Se": 2.38, "Te–Se": 2.57}, "neighbours": {"Ga1": "2 Se at 2.44 and 2.47 Å and 2 Te at 2.59 and 2.71 Å [GaSe₂Te₂, with angles of 95 to 136°]", "Ga2": "4 Se at 2.38 to 2.48 Å [GaSe₄ tetrahedron, angles 106 to 112°]", "Te1": "4 Se at 2.71 to 2.91 Å and 1 Ga at 2.71 Å", "Te2": "1 Se at 2.57 Å and 1 Ga at 2.59 Å (Se–Te–Ga 86°)", "Se1": "1 Ga at 2.43 Å and 2 Te at 2.71 and 2.91 Å", "Se2": "3 Ga (1 at 2.44, 1 at 2.47 and 1 at 2.48 Å)", "Se3": "2 Ga at 2.38 and 2.39 Å (108° apart)", "Se4": "3 Te (1 at 2.57, 1 at 2.83 and 1 at 2.87 Å)"}, "shortest_distances_of_other_pairs_Å": {"Ga–Ga": 3.71}, "lowest_mixture_of_other_formulas": [{"formula": "Ga2TeSe4", "space_group": "I4/m", "share_of_atoms": 0.875, "formation_energy_eV_per_atom": -0.509, "structure_is_from": "OQMD"}, {"formula": "Te", "share_of_atoms": 0.125}], "energy_above_that_mixture_meV_per_atom": 104}, "notes_on_the_results": {"notes": ["DFT reaches this structure both by itself and after a learned potential has taken the relaxation's first steps. No distortion of lower symmetry was looked for, except any that an order of spins or orbitals brings, so the crystal may be unstable against one.", "The crystal's relaxation moved far from the starting structure.", "Through its 2 Se, Ga1 shares corners with 4 Ga (Ga–Se–Ga 98 to 103°). Through its 4 Se, Ga2 shares corners with 4 Ga (Ga–Se–Ga 98 to 108°) and 2 Te. Through its 4 Se, Te1 shares edges with 2 Te, and corners with 2 Ga and 2 Te (Te–Se–Te 92 to 116°). Through its 1 Se, Te2 shares corners with 2 Te (Te–Se–Te 92 to 116°).", "The strongest bonds, judged by their lengths, form chains, and the shortest contact between those is Se–Se at 3.44 Å.", "No moments survive from a start with parallel spins.", "The band gap is indirect, from the zone-boundary point k = (0, 0.5, −0.5) to a point near k = (0.21, 0.43, 0.1). The least direct gap lies at a point near k = (0, 0.44, −0.33). Here k is in the reciprocal axes of the conventional cell."]}, "run_times": {"relaxation_and_ground_state": ["The learned potential PET-MAD, first guess at the structure, which DFT may not use (8 atoms): 12 s on 4 vCPUs (Intel Xeon).", "r²SCAN+rVV10 single point, 3 runs (8 atoms): from 19 s (56 k-points) to 23 s (40 k-points, spin-polarised) on 4 vCPUs, summing to 63 s.", "r²SCAN+rVV10 relaxation, 4 runs (8 atoms): from 15 s (40 k-points, 9 steps) to 60 s (176 k-points, 8 steps) on 16 vCPUs (Intel Xeon), summing to 2.4 min.", "r²SCAN+rVV10 single point with band energies, 3 runs (8 atoms, 96 k-points): from 12 s (bands at 15 k-points) to 43 s (bands at 320 k-points) on 16 vCPUs (Intel Xeon), summing to 70 s.", "r²SCAN+rVV10+SOC single point with band energies (8 atoms, 56 k-points, bands at 15 k-points): 37 s on 16 vCPUs (Intel Xeon).", "Together these used 71 vCPU-minutes."]}}